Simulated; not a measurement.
{"formula": "Li5Ni3Sn2O10", "space_group": "P-1", "property": "refractive index and optical absorption", "method": {"name": "r²SCAN+U by independent particles, moved to HSE06's gap, without excitons, local fields, phonons or spin–orbit coupling", "program": "dft", "known_error": "We have no test on magnets, and in our tests on 54 other crystals with direct gaps over 1.2 eV, it missed the refractive index measured below the gap by 3% on average."}, "notes": ["HSE06 can hold up moments and open a false gap in a compound that is really a metal, as many with one d electron or a mixed valence are.", "The onsets share the error of HSE06's gap. In our tests on 44 magnetic insulators of 3d metals, HSE06 missed the measured gap, mostly an edge of absorption, by 0.7 eV on average, and was usually too wide.", "Coordinates of k are in the reciprocal axes of the conventional cell.", "The remaining notes are on the crystal's structure and ground state.", "In our tests on oxides of divalent Mn or Ni, the gap in r²SCAN with a U was mostly too narrow, by up to 1.8 eV.", "r²SCAN+U can choose the wrong magnetic order, or give one to a crystal that really has none."], "caution": "Some of these results are doubtful; see the notes after them.", "structure": {"cell": {"a": 5.149, "b": 5.156, "c": 7.907, "alpha": 108.06, "beta": 101.22, "gamma": 100.85}, "sites": [["Li", "1a", 0, 0, 0], ["Li", "2i", 0.0812, 0.2046, 0.703], ["Li", "2i", 0.2723, 0.5827, 0.0972], ["Ni", "1f", 0.5, 0, 0.5], ["Ni", "2i", 0.2005, 0.3968, 0.4001], ["Sn", "2i", 0.3949, 0.7921, 0.8011], ["O", "2i", 0.0428, 0.6039, 0.8377], ["O", "2i", 0.1713, 0.801, 0.5523], ["O", "2i", 0.2795, 0.0147, 0.2768], ["O", "2i", 0.3576, 0.1866, 0.955], ["O", "2i", 0.4471, 0.4088, 0.6451]], "relaxed_in": "r²SCAN+U (U = 2.4 eV on Ni)", "starting_structure": "a calculated one from the Alexandria database"}, "values": {"refractive_index_at_long_wavelengths": 2.38, "electronic_permittivity": 5.84, "refractive_index_at_589_nm": 1.66, "refractive_index_at_589_nm_by_polarisation": {"at 38° from a": 1.21, "at 25° from b": 1.81, "at 32° from c": 1.97}, "birefringence_at_long_wavelengths": 0.984, "birefringence_at_589_nm": 0.759, "abbe_number": null, "onset_of_direct_absorption_at_1_per_μm_eV": 1.53, "onset_above_band_gap_eV": 0.15, "onset_of_direct_absorption_at_10_per_μm_eV": 1.58, "direct_absorption_at_589_nm_per_μm": 26, "efficiency_of_an_ideal_solar_cell_0.5_μm_thick_by_direct_absorption_percent": 27.8}, "ground_state": {"method": "r²SCAN+U", "program": "dft", "energy_above_hull_meV_per_atom": 20, "magnetic_order": "ferromagnetic", "kind_of_order_is_decided_in_this_method": false}, "notes_on_the_results": {"notes": ["Every transition is moved up by 1.03 eV, which makes the least direct gap 1.53 eV, as in HSE06. The band gap in HSE06 is 1.38 eV, and without phonons nothing is absorbed between the two.", "The transition across r²SCAN+U's least direct gap, at a point near k = (0.13, 0.21, −0.45), is weak: its Kane energy 2|p|²/m is 0.11 eV, as a mean over polarisations. No transition at that point up to 3.0 eV higher has a mean Kane energy of 1 eV. But absorption is strong just above that gap, so the transition across the least direct gap doesn't describe the edge.", "The polarisations' onsets lie close together: their spread, from where one reaches 1 per μm to where all do, is 0.03 eV.", "Up to 9 eV, the mean ε₂, smoothed by 0.1 eV, has peaks of 10 at 1.9 eV, 1.8 at 3.1 eV, 1.5 at 5.0 eV and 2.9 at 6.9 eV.", "Light of 589 nm lies above the direct gap, so the index there is the real part of a complex one, which we haven't tested and which can change fast with the wavelength. The mean index doesn't rise from 656 nm to 486, where it is 3.00 and 1.55, so it has no Abbe number.", "The mean indices, the absorption, its onsets and the efficiency are from n and k averaged over the three principal polarisations, whose permittivities are the eigenvalues of the complex tensor. The electronic permittivity is the mean of those eigenvalues in the static limit, and so needn't be the mean index squared. At 589 nm the three polarisations have indices of 1.22, 1.81 and 1.96, and coefficients 4πk/λ of 71, 3.7 and 2.4 per μm. Where the polarisations differ much, a real film or powder can be far from their mean, depending on its grains' size and orientation. For the first polarisation, ε₁ is negative, and a flat face would reflect 70% of the light, so the coefficient says how fast light dies away inside the crystal, and not how much of a beam is absorbed. Strong transitions at lower photon energies push at least one polarisation's ε₁ near or below zero there. Local fields and those transitions' lifetimes would move and weaken that resonance, so the values at this wavelength are only rough.", "Sunlight (AM1.5G) offers 33.7 mA/cm² above the band gap of 1.38 eV, of which a film 500 nm thick on a mirror, with no reflection at its front, absorbs 28.0 by direct transitions. With only the radiative loss of a perfect absorber with that gap, a film's efficiency would be 27.8%. That is as uncertain as the absorption near the edge.", "The shift exceeds the gap that it corrects, so the strength of the absorption near the edge is uncertain. Where that absorption is strong, the index is uncertain too, even at long wavelengths. In a magnet one shift for all transitions is crude, and those within an ion's own shell, which colour many such crystals, are missing.", "The remaining notes are on the crystal's structure and ground state.", "The magnetic order is undecided, since the lowest states are too close to rank with confidence.", "The gap depends on the order: in r²SCAN+U and on the same k-points, another state, with opposed spins and no net moment, has a gap that is 0.10 eV wider."]}, "run_times": {"this_property": ["HSE06 single point with band energies (20 atoms, 48 k-points, bands at 13 k-points, spin-polarised): 67 s on 16 vCPUs (AMD EPYC).", "r²SCAN+U single point with independent-particle optics (20 atoms, 240 k-points, 120-point k-mesh for the optics, 144 bands, k·p interpolation between the k-points, spin-polarised): 97 s on 16 vCPUs (AMD EPYC).", "r²SCAN+U single point with independent-particle optics (20 atoms, 240 k-points, 1 k-point for the optics, 38 empty bands, spin-polarised): 67 s on 16 vCPUs (AMD EPYC).", "Together these used 62 vCPU-minutes."]}}